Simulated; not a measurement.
{"formula": "Sc5VN6", "space_group": "C2/m", "property": "orbital make-up of the electronic states", "method": {"name": "r²SCAN, with Löwdin's projections of the states", "program": "our DFT code", "known_error": "In our tests on 61 crystals, our DFT code and VASP agreed within 0.05 eV on a centre and 1 point on a share nine times in ten, but another choice of orbitals often changes a share by 10 to 60% of itself, and typically moves a centre by 0.1 eV, or by 0.3 for an early metal's d and 0.7 for a metal's p."}, "notes": ["Our DFT code projects the states on free atoms' orbitals, made orthogonal by Löwdin's method, and our own script averages over energy, so counts and shares are approximate.", "A shell's centre is the mean energy of the middle 80% of its filled states, over all its element's atoms, and its marks are the means around their 10% and 90% points. Its count includes its share of the bonds, so a formally empty shell has one too.", "What a shell has below the lowest energy that is counted, as in the 2s bands of N, O and F, is left out, so its count can be short.", "Energies are from the Fermi level, and states are counted down to −12 eV. A shell may have gaps between its marks, so its centre is a mean and needn't be a level. Weight in a distant band can pull a mark far out, and the centre too.", "Densities of states are of both spins, and are converged to about 5%, except beside narrow peaks and in dips. Those at the Fermi level are averaged over about 0.1 eV, so beside a steep edge they take in its tail.", "The rest of the states lies in shells that aren't named, such as most elements' outer s, or in no orbital, as between the atoms. Most metals' empty p shells aren't projected on, so their neighbours' counts and shares take in part of that weight.", "The d shell of Sc is wide enough to take in part of the neighbours' states, so its weight in the filled states and at the Fermi level can be too high.", "The remaining notes are on the crystal's structure and ground state.", "r²SCAN can give a metal moments that are too large, or that the real one lacks, and can choose the wrong order."], "structure": {"cell": {"a": 5.45, "b": 9.379, "c": 5.448, "beta": 109.95}, "sites": [["Sc", "2a", 0, 0, 0], ["Sc", "4g", 0, 0.3351, 0], ["Sc", "4h", 0, 0.1659, 0.5], ["V", "2d", 0, 0.5, 0.5], ["N", "4i", 0.2526, 0, 0.7501], ["N", "8j", 0.2425, 0.338, 0.743]], "relaxed_in": "r²SCAN", "starting_structure": "a calculated one from the Alexandria database"}, "values": {"filled_shells": {"Sc 3d": {"electrons_per_atom": 1.4, "centre_eV": -3.45, "lower_mark_eV": -5.1, "upper_mark_eV": -1.8}, "V 3d": {"electrons_per_atom": 3.3, "centre_eV": -2.5, "lower_mark_eV": -4.7, "upper_mark_eV": -0.2}, "N 2p": {"electrons_per_atom": 4.3, "centre_eV": -3.49, "lower_mark_eV": -5.0, "upper_mark_eV": -2.1}}, "states_at_the_fermi_level_per_eV_per_atom": 0.19, "mean_states_per_eV_per_atom_in_ranges_from_the_fermi_level": {"−1.5 to 0 eV": 0.13, "−0.3 to 0 eV": 0.27, "0 to 0.3 eV": 0.13, "0 to 1.5 eV": 0.16}, "shares_at_the_fermi_level_percent": {"V 3d": 60, "N 2p": 22, "Sc 3d": 16, "the rest": 2}, "states_at_the_fermi_level_per_eV_per_atom_of_its_element": {"Sc 3d": 0.072, "V 3d": 1.37, "N 2p": 0.085}}, "ground_state": {"method": "r²SCAN", "program": "our DFT code", "energy_above_hull_meV_per_atom": 36, "magnetic_order": "antiferromagnetic"}, "notes_on_the_results": {"notes": ["Within 1.5 eV of the Fermi level the density of states, per eV and atom and averaged over about 0.1 eV, is highest (0.41) at −0.30 eV. It stays above half of that from −0.42 to −0.03 eV. Within 1.5 eV of the Fermi level it is lowest (0.029) at −0.90 eV."]}, "run_times": {"this_property": ["Our DFT code, r²SCAN single point with density of states (24 atoms, 196 k-points, 1,183-point k-mesh for the density of states, spin-polarised): 3.1 min on 16 vCPUs (AMD EPYC)."]}}